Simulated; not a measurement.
{"material": "amorphous Si₉₀Zr₁₀ oxynitride with 86% N", "family": "silicate glasses and oxynitrides", "design": {"base": "Si", "second": "Zr", "second_percent": 10, "third": null, "third_percent": 0, "fourth": null, "fourth_percent": 0, "nitrogen": 86}, "nominal_atomic_percent": {"N": 50.15, "O": 8.16, "Si": 37.52, "Zr": 4.17}, "method": "One cell of this glass, which learned potentials quenched from the melt and DFT then relaxed. One cell's values scatter about the glass's. Springs kept the hot anions from pairing. So fast a quench leaves more disorder than a real glass has, and the composition may really crystallise or unmix. VASP then calculated the cells in r²SCAN+rVV10 at one k-point, without spin. A cell counts as relaxed if no force is over 0.15 eV/Å. A learned potential proposes how the ions follow a strain or a field, and directions in which it slides are pinned. That can leave one cell's modulus a fifth too high. The moduli are Voigt's averages, an upper bound. Neighbours are counted within 1.32 times the cation's usual distance to its three nearest anions, and their means are over the cations. The mean bond length averages each kind of bond's median. The formation energy is from the elements' crystals and molecules, whose runs had their own cutoff and k-meshes, with no correction. The electrons' responses are plain r²SCAN's. The spectrum is of independent electrons on a finer mesh, with the empty bands raised by HSE06's shift. Tauc's line is fitted where α is 30,000 to 200,000 per cm, and no gap is given where it ends well below the cells' lowest transitions. The index is at 633 nm, from ε∞ in a finite field, with that spectrum's dispersion.", "check_against_measurements": {"summary": "Against measurements on dense films and bulk glasses of oxides and oxynitrides, this method's mean error, and its root-mean-square error in a change, were: density 1% low and 5% (45 cases); Young's modulus 18% low and 21% (29 cases); index 1% high and 3% (34 cases); dielectric constant κ 3% low and 37% (76 cases); Tauc gap 13% low and 23% (31 cases, and 1 with no value). Over amorphous materials of all sorts, they were 1% high and 2% for 50 bond lengths, and 1% high and 13% for 53 coordination numbers. No formation energy or thermal conductivity was compared.", "properties": {"density": {"bar": "met", "least_change_taken_as_resolved": "12%"}, "Young's modulus": {"bar": "missed, with an error in a change of 21% (23% among films), against a bar of 11% and 64% for predicting no change", "least_change_taken_as_resolved": "26%"}, "refractive index": {"bar": "missed, with an error in a change of 4.1% among films, against a bar of 3.5% and 19% for predicting no change", "least_change_taken_as_resolved": "7%"}, "dielectric constant κ": {"bar": "missed, with an error in a change of 37% (45% among films), against a bar of 15% and 90% for predicting no change", "least_change_taken_as_resolved": "57%"}, "Tauc gap": {"bar": "missed, with an error in a change of 23%, against a bar of 9% and 39% for predicting no change", "least_change_taken_as_resolved": "26%"}, "mean bond length": {"bar": "missed, with an error in a change of 2.7% among films, against a bar of 2% and 22% for predicting no change", "least_change_taken_as_resolved": "4%"}, "mean coordination number": {"bar": "missed, with an error in a change of 13% (15% among films), against a bar of 10% and 69% for predicting no change", "least_change_taken_as_resolved": "17%"}}}, "atoms_in_the_cell": {"N": 52, "O": 8, "Si": 39, "Zr": 4}, "density_g_per_cm3": 3.24, "youngs_modulus_gpa": 221.428, "mean_coordination": 4.256, "mean_bond_length_angstrom": 1.797, "formation_energy_ev_per_atom": -1.342, "static_dielectric_constant": 8.964, "refractive_index": 2.052, "tauc_gap_ev": 3.603, "bulk_modulus_gpa": 151.113, "shear_modulus_gpa": 88.164, "electronic_dielectric_constant": 4.062, "hse06_gap_between_levels_at_gamma_ev": 2.865, "failures": [], "structure_from_the_learned_potential": {"cubic_cell_side_angstrom": 10.59, "positions_angstrom": {"N": [[8.621, 5.092, 2.05], [7.207, 4.281, 10.145], [0.272, 0.567, 2.063], [1.909, 1.709, 4.957], [10.432, 3.895, 0.091], [3.267, 0.424, 8.773], [8.007, 10.422, 2.248], [7.645, 6.691, 4.225], [3.967, 7.117, 7.769], [3.313, 2.436, 2.531], [2.896, 9.539, 6.19], [6.201, 7.95, 6.356], [2.499, 2.597, 9.901], [6.699, 3.044, 1.562], [6.699, 8.2, 0.78], [8.056, 9.43, 5.91], [2.26, 6.245, 10.403], [2.319, 9.397, 3.123], [1.723, 2.231, 7.512], [2.173, 6.801, 5.674], [0.922, 4.72, 8.391], [1.133, 8.531, 0.88], [0.399, 0.985, 9.857], [3.928, 7.977, 1.504], [5.048, 0.013, 2.467], [3.352, 4.353, 6.765], [10.53, 6.012, 4.035], [2.558, 4.448, 4.248], [7.116, 2.536, 6.598], [10.31, 6.826, 9.762], [4.854, 2.485, 8.161], [4.913, 5.949, 5.134], [6.021, 5.241, 7.622], [5.704, 0.214, 6.928], [7.184, 9.362, 8.657], [9.089, 2.537, 2.736], [3.715, 4.568, 9.124], [5.931, 5.813, 2.135], [10.12, 3.478, 6.189], [10.404, 0.571, 6.089], [6.733, 3.958, 4.164], [9.267, 7.714, 2.048], [0.048, 8.649, 5.23], [6.948, 1.39, 9.302], [6.87, 1.458, 4.011], [8.93, 9.034, 10.557], [0.795, 3.891, 2.391], [9.269, 2.158, 8.363], [10.231, 6.536, 6.847], [8.8, 1.679, 0.309], [4.478, 2.344, 5.193], [2.878, 0.177, 1.121]], "O": [[4.879, 1.724, 0.301], [5.012, 6.575, 10.224], [1.566, 8.032, 8.085], [9.842, 9.074, 7.882], [8.632, 4.633, 7.782], [1.99, 6.374, 2.451], [6.471, 9.052, 3.839], [7.659, 6.761, 9.149]], "Si": [[10.277, 4.885, 7.212], [0.743, 5.411, 9.945], [6.685, 9.433, 7.067], [2.711, 7.981, 6.903], [3.238, 5.418, 5.443], [7.227, 2.506, 10.559], [9.246, 1.031, 1.914], [2.361, 3.796, 8.177], [7.429, 2.789, 3.079], [4.002, 1.785, 9.53], [5.378, 7.142, 1.12], [7.24, 8.187, 5.009], [1.337, 5.16, 3.306], [1.436, 9.996, 1.74], [4.696, 4.161, 7.815], [9.814, 3.868, 1.836], [8.102, 8.877, 1.534], [0.457, 7.016, 5.353], [7.468, 8.229, 9.805], [6.58, 10.578, 3.249], [1.784, 1.26, 8.968], [0.013, 7.613, 8.179], [7.325, 5.248, 8.734], [5.307, 6.608, 6.751], [6.257, 1.572, 7.785], [6.134, 2.58, 5.101], [8.676, 2.992, 7.065], [10.013, 2.419, 9.832], [3.674, 6.215, 9.342], [9.697, 9.644, 6.233], [9.037, 6.396, 3.164], [4.15, 1.255, 1.693], [2.338, 7.285, 1.186], [6.204, 5.597, 3.953], [0.655, 2.045, 6.135], [7.035, 4.725, 1.281], [3.741, 9.526, 2.202], [3.104, 2.759, 4.224], [10.169, 7.944, 0.524]], "Zr": [[8.75, 0.18, 9.158], [1.6, 2.275, 1.256], [3.662, 0.831, 6.676], [1.484, 10.148, 4.812]]}}, "structure_relaxed_by_dft": {"cubic_cell_side_angstrom": 10.589, "positions_angstrom": {"N": [[8.61, 5.096, 2.048], [7.209, 4.282, 10.138], [0.285, 0.592, 2.06], [1.887, 1.712, 4.923], [10.438, 3.888, 0.097], [3.266, 0.402, 8.773], [8.019, 10.42, 2.264], [7.643, 6.683, 4.228], [3.967, 7.117, 7.778], [3.327, 2.462, 2.515], [2.888, 9.546, 6.187], [6.18, 7.952, 6.352], [2.498, 2.598, 9.873], [6.701, 3.041, 1.558], [6.701, 8.199, 0.789], [8.056, 9.413, 5.913], [2.265, 6.246, 10.399], [2.327, 9.407, 3.115], [1.738, 2.217, 7.495], [2.176, 6.804, 5.68], [0.922, 4.715, 8.392], [1.135, 8.54, 0.877], [0.4, 0.972, 9.855], [3.931, 7.968, 1.524], [5.057, 0.017, 2.472], [3.352, 4.366, 6.778], [10.518, 5.996, 4.051], [2.549, 4.45, 4.254], [7.112, 2.541, 6.601], [10.314, 6.827, 9.768], [4.844, 2.475, 8.158], [4.91, 5.946, 5.132], [6.027, 5.236, 7.617], [5.703, 0.214, 6.917], [7.193, 9.368, 8.654], [9.072, 2.535, 2.737], [3.73, 4.566, 9.138], [5.921, 5.808, 2.135], [10.126, 3.482, 6.188], [10.397, 0.573, 6.091], [6.718, 3.954, 4.16], [9.277, 7.713, 2.059], [0.054, 8.65, 5.221], [6.955, 1.383, 9.296], [6.858, 1.453, 4.023], [8.93, 9.037, 10.567], [0.788, 3.878, 2.4], [9.272, 2.164, 8.359], [10.225, 6.544, 6.85], [8.802, 1.674, 0.311], [4.463, 2.352, 5.198], [2.896, 0.189, 1.123]], "O": [[4.892, 1.724, 0.292], [5.024, 6.584, 10.219], [1.564, 8.037, 8.082], [9.85, 9.087, 7.882], [8.637, 4.642, 7.794], [1.94, 6.373, 2.435], [6.475, 9.04, 3.83], [7.662, 6.768, 9.15]], "Si": [[10.28, 4.893, 7.209], [0.748, 5.409, 9.942], [6.675, 9.427, 7.069], [2.715, 7.983, 6.907], [3.237, 5.414, 5.448], [7.228, 2.506, 10.554], [9.249, 1.033, 1.918], [2.364, 3.78, 8.204], [7.418, 2.78, 3.082], [4.004, 1.763, 9.525], [5.38, 7.14, 1.124], [7.233, 8.177, 5.01], [1.321, 5.154, 3.315], [1.44, 10.008, 1.733], [4.699, 4.161, 7.822], [9.798, 3.869, 1.846], [8.103, 8.872, 1.548], [0.462, 7.016, 5.356], [7.463, 8.237, 9.806], [6.59, 10.573, 3.253], [1.782, 1.245, 8.957], [0.011, 7.617, 8.183], [7.324, 5.255, 8.734], [5.302, 6.602, 6.75], [6.254, 1.567, 7.785], [6.124, 2.582, 5.107], [8.677, 2.996, 7.062], [10.015, 2.412, 9.83], [3.682, 6.213, 9.344], [9.697, 9.643, 6.218], [9.035, 6.39, 3.17], [4.176, 1.265, 1.697], [2.338, 7.288, 1.184], [6.196, 5.595, 3.953], [0.657, 2.044, 6.125], [7.024, 4.725, 1.277], [3.749, 9.53, 2.191], [3.098, 2.765, 4.217], [10.172, 7.947, 0.527]], "Zr": [[8.768, 0.182, 9.158], [1.623, 2.296, 1.252], [3.66, 0.834, 6.681], [1.487, 10.148, 4.794]]}}, "run_times": ["melt and quench on the learned potential PET-MAD-S 1.6 (with VASP's single points, to correct its pressure), 6 runs (96 to 103 atoms): 6,500 to 7,070 s each on 4 vCPUs (AMD EPYC).", "r²SCAN+rVV10 relaxation in VASP, 6 runs (96 to 103 atoms): 157 to 618 s each on 16 vCPUs (AMD EPYC, Intel Xeon).", "r²SCAN response to a field in VASP, 4 runs (96 to 103 atoms): 621 to 1,872 s each on 16 vCPUs (AMD EPYC, Intel Xeon).", "r²SCAN+rVV10 force constants in VASP, 4 runs (96 to 103 atoms): 488 to 798 s each on 16 vCPUs (AMD EPYC, Intel Xeon).", "r²SCAN+rVV10 elastic constants in VASP, 6 runs (96 to 103 atoms): 671 to 1,183 s each on 16 vCPUs (AMD EPYC).", "HSE06 levels in VASP, 4 runs (96 to 103 atoms): 111 to 208 s each on 16 vCPUs (AMD EPYC).", "r²SCAN optical spectrum in VASP, 4 runs (96 to 103 atoms): 277 to 916 s each on 16 vCPUs (AMD EPYC, Intel Xeon)."]}